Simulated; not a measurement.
{"formula": "La2H4S", "space_group": "R-3m", "property": "orbital make-up of the electronic states", "method": {"name": "r²SCAN, with Löwdin's projections of the states", "program": "our DFT code", "known_error": "In our tests on 61 crystals, our DFT code and VASP agreed within 0.05 eV on a centre and 1 point on a share nine times in ten, but another choice of orbitals often changes a share by 10 to 60% of itself, and typically moves a centre by 0.1 eV, or by 0.3 for an early metal's d and 0.7 for a metal's p."}, "notes": ["Our DFT code projects the states on free atoms' orbitals, made orthogonal by Löwdin's method, and our own script averages over energy, so counts and shares are approximate.", "A shell's centre is the mean energy of the middle 80% of its filled states, over all its element's atoms, and its marks are the means around their 10% and 90% points. Its count includes its share of the bonds, so a formally empty shell has one too.", "Energies are from the valence-band top, and states are counted down to −12 eV, or −17 for La 5d and S 3p. A shell may have gaps between its marks, so its centre is a mean and needn't be a level. Weight in a distant band can pull a mark far out, and the centre too.", "The shares of the highest filled and the lowest empty state are means over any states that are degenerate with them. Those within 0.3 eV can differ, since a flatter band nearby can outweigh that state.", "The rest of the states lies in shells that aren't named, such as most elements' outer s, or in no orbital, as between the atoms. Most metals' empty p shells aren't projected on, so their neighbours' counts and shares take in part of that weight.", "The d shell of La is wide enough to take in part of the neighbours' states, so its weight in the filled states can be too high.", "The f shell of La is empty in the free atom, so its count is mixed in from other states, and its weight in the filled states depends much on the projection.", "r²SCAN puts the empty f levels of La too low, so their share of the lowest empty states can be too high.", "The remaining notes are on the crystal's structure and ground state.", "The gap in r²SCAN is typically 20 to 30% too narrow, by our tests."], "values": {"filled_shells": {"La 5d": {"electrons_per_atom": 1.8, "centre_eV": null, "lower_mark_eV": null, "upper_mark_eV": -1.5}, "La 4f": {"electrons_per_atom": 0.2, "centre_eV": -1.66, "lower_mark_eV": -2.8, "upper_mark_eV": -0.7}, "H 1s": {"electrons_per_atom": 1.1, "centre_eV": -2.25, "lower_mark_eV": -3.7, "upper_mark_eV": -1.2}, "S 3p": {"electrons_per_atom": 4.7, "centre_eV": -2.19, "lower_mark_eV": -3.5, "upper_mark_eV": -1.4}}, "shares_within_0.3_eV_of_the_valence_band_top_percent": {"H 1s": 67, "La 4f": 19, "La 5d": 7, "S 3p": 3, "the rest": 3}, "shares_within_0.3_eV_of_the_conduction_band_bottom_percent": {"La 5d": 54, "La 4f": 35, "S 3p": 4, "H 1s": 2, "the rest": 5}, "shares_of_the_highest_filled_state_percent": {"H 1s": 74, "La 4f": 24, "the rest": 2}, "shares_of_the_lowest_empty_state_percent": {"La 5d": 53, "La 4f": 34, "H 1s": 5, "the rest": 8}}, "structure": {"cell": {"a": 4.017, "c": 22.106}, "sites": [["La", "6c", 0, 0, 0.2457], ["H", "6c", 0, 0, 0.1359], ["H", "6c", 0, 0, 0.431], ["S", "3a", 0, 0, 0]], "relaxed_in": "r²SCAN", "starting_structure": "a calculated one from the Alexandria database"}, "ground_state": {"method": "r²SCAN", "program": "our DFT code", "energy_above_hull_meV_per_atom": 0, "magnetic_order": "none"}, "notes_on_the_results": {"notes": ["Part of La 5d lies far down, among the s bands, which pull its lower mark down to −6.6 eV, and can pull its centre too, which comes out at −2.44 eV, so neither is given as a value."]}, "run_times": {"this_property": ["Our DFT code, r²SCAN single point with density of states (7 atoms, 7×7×7 k-mesh, 16×16×16 k-mesh for the density of states): 5 s on 16 vCPUs (AMD EPYC)."]}}